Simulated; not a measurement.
{"formula": "LaUZn2Sb2O2", "space_group": "P4mm", "property": "band gap", "method": {"name": "HSE06, without phonons or spin–orbit coupling", "program": "dft", "known_error": "We have no test on such magnets, and in our tests on four magnetic dioxides of actinides HSE06 missed the measured gap by 0.3 eV on average."}, "notes": ["Whether the gap is direct is judged in the zone of the magnetic cell, which is 4 times as large as the crystal's primitive cell and folds its bands.", "Spin–orbit coupling, which is left out, splits the 5f bands of uranium, and may change this gap markedly.", "HSE06 with spin–orbit coupling isn't set up here for magnets.", "The remaining notes are on the crystal's structure and ground state.", "A partly filled 5f shell has several states in r²SCAN, and a calculation can end in one that is up to 0.1 eV per atom above the lowest, with another gap and another ranking of the magnetic orders. In our tests, r²SCAN's volumes for metals with moments on uranium ran from 4% too small to 7% too large.", "r²SCAN puts the filled 5f levels of uranium too high and the empty ones too low, so the real gap may be much wider than r²SCAN's.", "r²SCAN can choose the wrong magnetic order, or give one to a crystal that really has none."], "caution": "The crystal's structure or ground state is in some doubt; see the notes after the results.", "structure": {"cell": {"a": 4.169, "c": 9.593}, "sites": [["La", "1a", 0, 0, 0], ["U", "1b", 0.5, 0.5, 0.2469], ["Zn", "2c", 0.5, 0, 0.6217], ["Sb", "1a", 0, 0, 0.4419], ["Sb", "1b", 0.5, 0.5, 0.8041], ["O", "2c", 0.5, 0, 0.1292]], "relaxed_in": "r²SCAN", "starting_structure": "a calculated one from the Open Quantum Materials Database"}, "values": {"band_gap_eV": 0.7, "gap_type": "indirect", "least_direct_gap_eV": 0.73, "band_gap_with_spin_orbit_eV": null}, "ground_state": {"method": "r²SCAN", "program": "dft", "energy_above_hull_meV_per_atom": 56, "band_gap_eV": 0.09, "band_gap_with_spin_orbit_eV": 0.0, "magnetic_order": "antiferromagnetic", "kind_of_order_is_decided_in_this_method": false}, "notes_on_the_results": {"notes": ["The remaining notes are on the crystal's structure and ground state.", "The ground state's moments on uranium are the spins alone, without the orbital moments that spin–orbit coupling brings. The real moments on uranium, and their order, may be quite different, and in many such metals they vanish.", "The magnetic order is undecided, since the lowest states are too close to rank with confidence.", "In its magnetic order, a distortion shifts atoms by up to 0.03 Å, which is averaged out in the structure that is given."]}, "run_times": {"this_property": ["HSE06 single point with band energies, 3 runs (32 atoms, 3×3×3 k-mesh, spin-polarised): from 58 min (bands at 4 k-points) to 63 min (bands at 5 k-points) on 32 vCPUs (Intel Xeon), summing to 3.0 h.", "PBEsol+U single point, with its SCF unconverged (32 atoms, 9 k-points, spin-polarised): 25 min on 4 vCPUs (Intel Xeon).", "PBEsol+U single point, 2 runs (32 atoms, 9 k-points, spin-polarised): 1.7 to 20 min each on 4 vCPUs (Intel Xeon).", "PBEsol+U search for the lowest filling of the orbitals (32 atoms, 9 k-points, spin-polarised, light settings): 15 min on 16 vCPUs (Intel Xeon).", "Together these used 104 vCPU-hours."]}}